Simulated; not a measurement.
{"formula": "Ni0.5Mg0.5MoO4", "space_group": "P2/c", "property": "random alloy", "of": {"alloy": "Ni1-xMgxMoO4", "x": 0.5}, "method": {"name": "r²SCAN+U (U = 2.4 eV on Ni and 2.7 eV on Mo) on a special quasirandom cell of 96 atoms, at 0 K and without the entropy of mixing; the gap is HSE06's without spin–orbit coupling, from that cell's highest filled level to its lowest empty one", "program": "The DFT code, and icet 4.0 for the arrangement", "known_error": "In our tests on 44 magnetic insulators of 3d metals, HSE06 missed the measured gap, mostly an edge of absorption, by 0.7 eV on average, and was usually too wide."}, "notes": ["The gap is that of one small arrangement, whose outermost levels may lie on a few atoms, so it can differ in a larger cell.", "In our tests two codes' mixing energies differed by up to 1.3 meV per atom, which here would be 0.03 eV in the interaction parameter.", "r²SCAN+U can choose the wrong magnetic order for an end member, or give one to a crystal that really has none.", "The distances are means over each shared site's 6 nearest atoms.", "The formation energy is relative to hcp Mg, Ni's fitted energy, Mo's fitted energy and O₂'s fitted energy."], "values": {"band_gap_eV": 3.5, "mixing_energy_meV_per_atom": 0.9, "interaction_parameter_eV_per_shared_site": 0.021, "formation_energy_eV_per_atom": -2.07, "net_spin_moment_μB_per_atom": 0.0, "mean_sizes_of_spin_moments_in_atomic_spheres_μB": {"Ni": 1.69}, "density_g_per_cm3": 5.19, "volume_Å3_per_atom": 10.75, "volume_above_vegards_law_percent": -0.1, "mean_nearest_neighbour_distances_Å": {"Ni–O": 2.07, "Mg–O": 2.09}}, "structure": {"cell": {"a": 4.647, "b": 5.688, "c": 4.878, "beta": 90.39}, "sites": [[{"Ni": 0.5, "Mg": 0.5}, "2e", 0, 0.1681, 0.25], ["Mo", "2f", 0.5, 0.6876, 0.25], ["O", "4g", 0.243, 0.1218, 0.9038], ["O", "4g", 0.2819, 0.3925, 0.437]], "relaxed_in": "r²SCAN+U", "starting_structure": "one between the relaxed NiMoO4 and MgMoO4, both begun in the structure of NiMoO4, which is a calculated one from the Materials Project"}, "ground_state": {"method": "r²SCAN+U", "program": "dft", "energy_above_hull_meV_per_atom": 1}, "notes_on_the_results": {"notes": ["The cell's spins were started in the antiferromagnetic order that was found for NiMoO4. No other start was tried, so a lower state may exist, and a real alloy's spins may be disordered. The mixing energy is taken from each end member's own lowest state, which for MgMoO4 has no moments.", "The structure is the supercell's average, in NiMoO4's symmetry, and the atoms lie up to 0.05 Å from its sites. A learned potential took the relaxation's first steps, and DFT finished it."]}, "run_times": {"this_property": ["r²SCAN+U single point, 14 runs: from 7 s (12 atoms, 72 k-points, light settings) to 2.0 min (24 atoms, 150 k-points, spin-polarised) on 4 vCPUs, summing to 5.0 min.", "r²SCAN+U single point, 7 runs (spin-polarised): from 7 s (24 atoms, 45 k-points, light settings) to 14 s (12 atoms, 300 k-points) on 16 vCPUs, summing to 65 s.", "r²SCAN+U relaxation (12 atoms, 72 k-points, spin-polarised, 7 steps): 22 s on 4 vCPUs (Intel Xeon 6975P-C).", "r²SCAN+U single point with band energies, 2 runs (24 atoms, 150 k-points, spin-polarised): 24 s (bands at 91 k-points) and 65 s (bands at 50 k-points) on 16 vCPUs.", "r²SCAN+U single point with band energies (24 atoms, 150 k-points, bands at 30 k-points, spin-polarised): 4 s on one H100 GPU.", "The learned potential PET-MAD, first guess at the structure, which DFT may not use (12 atoms): 15 s on 4 vCPUs (AMD EPYC).", "r²SCAN+U single point, 2 runs (12 atoms): 12 s (72 k-points, spin-polarised) and 18 s (300 k-points) on 4 vCPUs (Intel Xeon).", "r²SCAN+U single point (96 atoms, 4×4×4 k-mesh, spin-polarised): 9.2 min on 16 vCPUs (Intel Xeon).", "r²SCAN+U relaxation (12 atoms, 72 k-points, 6 steps): 17 s on 4 vCPUs (Intel Xeon).", "r²SCAN+U relaxation (96 atoms, 12 k-points, spin-polarised, 5 steps): 2.6 min on 16 vCPUs (Intel Xeon).", "r²SCAN+U single point with band energies, 4 runs: from 7 s (12 atoms, 300 k-points, bands at 139 k-points) to 13 min (96 atoms, 4×4×4 k-mesh, bands at 36 k-points, spin-polarised) on 16 vCPUs (Intel Xeon), summing to 38 min.", "r²SCAN+U single point with band energies, 2 runs (12 atoms, 300 k-points): 16 s (bands at 17 k-points) and 23 s (bands at 20 k-points) on 4 vCPUs (Intel Xeon).", "The learned potential PET-OMat, relaxations of the shaken end members, with the choice of their supercell (96 atoms): 43 s on 4 vCPUs (AMD EPYC).", "icet and the learned potential PET-OMat, search for a special quasirandom structure, and its relaxation to start DFT from (96 atoms): 32 s on 4 vCPUs (AMD EPYC).", "HSE06 single point with band energies (96 atoms, 8 k-points, bands at 1 k-point, spin-polarised): 6.1 min on 32 vCPUs (Intel Xeon).", "Together these used 18 vCPU-hours and 4 s of an H100.", "Its runs, timed or not, include those on its pure end members."]}}